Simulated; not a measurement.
{"formula": "RbCuNpSe3", "space_group": "Cmcm", "property": "magnetic ordering temperature, exchange couplings and magnons", "method": {"name": "r²SCAN linear response, with a classical Monte Carlo", "program": "The DFT code and UppASD 6.0.2", "known_error": "Our tests had too few crystals with such spins to give its error."}, "notes": ["These values belong to the calculated collinear order, which may well not be the real one, and another order would have others.", "The spins are turned slightly, with all the electrons free to relax, and the energy is mapped on E = −Σ J e·e over pairs of unit vectors, so a positive J favours parallel spins.", "The response is on a k-mesh of 48 points, with 252 empty bands and a smearing of 0.05 eV.", "The Curie–Weiss temperature is much rougher than an ordering temperature, and can have the wrong sign where couplings compete.", "With the same couplings, quantum spins S would have mean-field and Curie–Weiss temperatures (S + 1)/S times as large as these classical ones.", "The remaining notes are on the crystal's structure and ground state.", "A partly filled 5f shell has several states in r²SCAN, and a calculation can end in one that is up to 0.1 eV per atom above the lowest, with another gap and another ranking of the magnetic orders.", "The ground state's moments on neptunium are the spins alone, without the orbital moments that spin–orbit coupling brings. The real moments on neptunium, and their order, may be quite different, or they may vanish.", "r²SCAN puts the filled 5f levels of neptunium too high and the empty ones too low, so the real gap may be much wider than r²SCAN's.", "r²SCAN+rVV10 can choose the wrong magnetic order, or give one to a crystal that really has none."], "caution": "Some of these results are doubtful; see the notes after them.", "structure": {"cell": {"a": 4.111, "b": 14.854, "c": 10.657}, "sites": [["Rb", "4c", 0, 0.2569, 0.25], ["Cu", "4c", 0, 0.5347, 0.25], ["Np", "4a", 0, 0, 0], ["Se", "4c", 0, 0.94, 0.25], ["Se", "8f", 0, 0.3756, 0.5605]], "relaxed_in": "r²SCAN+rVV10", "starting_structure": "a calculated one from the Open Quantum Materials Database"}, "values": {"neel_temperature_K": null}, "ground_state": {"method": "r²SCAN+rVV10", "program": "dft", "energy_above_hull_meV_per_atom": 0, "magnetic_order": "antiferromagnetic"}, "notes_on_the_results": {"notes": ["Because of the f moments of Np, none of the figures below is given as a value.", "In this calculation it is an insulator. Its spins are Np 2.99 μB, with what they induce around them. Spin–orbit coupling is left out, and the functional describes the f moments of Np badly, so what follows may be far from the truth.", "The chief couplings in meV, each with the first atom's number of such neighbours and how their spins lie: Np–Np +4.76 (2 at 4.11 Å, opposed), +2.59 (2 at 5.33 Å, parallel), +0.51 (4 at 6.73 Å, opposed), −0.76 (2 at 8.22 Å, parallel), −0.07 (4 at 9.65 Å, half opposed).", "All of one atom's couplings add up to: Np −7.98 meV. In such a sum each counts as positive where it favours this order. The model fades them out between 7 and 14 Å, and each sum is of the faded ones, though the chief couplings are given whole. In the model, parallel spins lie 11 meV per spin below this order, with the structure held.", "Cooled in UppASD, the model ends in another collinear order, 12 meV per spin below this order. In that state the Np–Np pairs at 4.11 Å that are opposed in this order have a mean cosine of +1.00, and the Np–Np pairs at 6.73 Å that are opposed in this order have a mean cosine of +1.00.", "In a classical Monte Carlo (UppASD) the cooled state orders at 30 K, against 59 K in mean field. That state isn't the collinear order that was calculated. Couplings from small turns may not hold so far from the calculated order, so they suggest only that turning some spins would lower it. The Curie–Weiss temperature is +58 K for these classical spins.", "In our tests this response put near neighbours' couplings up to about 4 meV too far in favour of the order that it started from. With couplings as weak as these, that can decide whether the order is stable, and raise its temperature and its magnons' energies and speeds."]}, "run_times": {"this_property": ["r²SCAN single point (24 atoms, 24 k-points, spin-polarised, light settings): 1.8 min on 16 vCPUs (Intel Xeon).", "r²SCAN single point with exchange couplings (24 atoms, 48 k-points, spin-polarised): 18 min on 32 vCPUs (Intel Xeon).", "UppASD, classical Heisenberg Monte Carlo temperature scan with the model's ground state (4 spins and 148 couplings per cell, supercells of some thousands of spins): 33 s on 16 vCPUs (AMD EPYC).", "Together these used 10 vCPU-hours."]}}